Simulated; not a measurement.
{"formula": "Co3Se4O10Cl2", "space_group": "C2/m", "property": "refractive index and optical absorption", "method": {"name": "r²SCAN+U by independent particles, moved to HSE06's gap, without excitons, local fields, phonons or spin–orbit coupling", "program": "dft", "known_error": "We have no test on magnets, and in our tests on 54 other crystals with direct gaps over 1.2 eV, it missed the refractive index measured below the gap by 3% on average."}, "notes": ["In a magnet one shift for all transitions is crude, and those within an ion's own shell, which colour many such crystals, are missing. Its magnetic order, with its orbitals, has less symmetry than the given structure, and so adds to any difference between polarisations. Domains, or warmth, would average that part out.", "The onsets share the error of HSE06's gap. In our tests on 44 magnetic insulators of 3d metals, HSE06 missed the measured gap, mostly an edge of absorption, by 0.7 eV on average, and was usually too wide.", "The remaining notes are on the crystal's structure and ground state.", "In our tests on oxides, the gap in r²SCAN with a U missed measured ones by 0.5 eV on average, and was about as often too wide as too narrow.", "r²SCAN+U can choose the wrong magnetic order, or give one to a crystal that really has none."], "values": {"refractive_index_at_long_wavelengths": 1.92, "electronic_permittivity": 3.7, "refractive_index_at_589_nm": 1.97, "refractive_index_at_589_nm_by_polarisation": {"at 28° from c": 1.84, "along b": 2.01, "at 45° from a": 2.05}, "birefringence_at_long_wavelengths": 0.181, "birefringence_at_589_nm": 0.203, "abbe_number": 30, "onset_of_direct_absorption_at_1_per_μm_eV": 4.43, "onset_above_band_gap_eV": 0.19, "onset_of_direct_absorption_at_10_per_μm_eV": 4.96, "direct_absorption_at_589_nm_per_μm": 0, "efficiency_of_an_ideal_solar_cell_0.5_μm_thick_by_direct_absorption_percent": 0.0}, "structure": {"cell": {"a": 7.261, "b": 13.992, "c": 5.88, "beta": 107.32}, "sites": [["Co", "2a", 0, 0, 0], ["Co", "4h", 0, 0.1285, 0.5], ["Se", "8j", 0.1521, 0.3386, 0.7749], ["Cl", "4i", 0.2103, 0, 0.7482], ["O", "4h", 0, 0.387, 0.5], ["O", "8j", 0.1403, 0.1085, 0.2363], ["O", "8j", 0.1877, 0.2253, 0.7126]], "relaxed_in": "r²SCAN+U (U = 2.3 eV on Co)", "starting_structure": "a calculated one from the Materials Project"}, "ground_state": {"method": "r²SCAN+U", "program": "dft", "energy_above_hull_meV_per_atom": 0, "magnetic_order": "ferrimagnetic"}, "notes_on_the_results": {"notes": ["Every transition is moved up by 1.02 eV, which makes the least direct gap 4.30 eV, as in HSE06. The band gap in HSE06 is 4.24 eV, and without a phonon or the flip of a spin nothing is absorbed between the two.", "The transition across r²SCAN+U's least direct gap, at Γ, is forbidden or nearly so: its Kane energy 2|p|²/m is under 0.01 eV. The first transition at that point whose mean Kane energy is 1 eV or more lies 1.53 eV higher.", "Some polarisation reaches 1 per μm at 4.39 eV, and at 4.54 eV all of them do, a spread of 0.15 eV. The first polarisation lies at 44° from c and the last at 32° from c, 77° apart. In between, the strongest absorption falls back to 1.9 per μm, at 4.48 eV.", "Up to 11 eV, the mean ε₂, smoothed, has a peak of 4.1 at 7.6 eV."]}, "run_times": {"this_property": ["HSE06 single point with band energies (19 atoms, 24 k-points, bands at 4 k-points, spin-polarised): 3.4 min on 16 vCPUs (AMD EPYC).", "r²SCAN+U single point with independent-particle optics, 2 runs (19 atoms, 150 k-points, spin-polarised): 3.5 min (1 k-point for the optics, 46 empty bands) and 14 min (75 empty bands) on 16 vCPUs (AMD EPYC).", "Together these used 5.5 vCPU-hours."]}}